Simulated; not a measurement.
{"series": "H-WSTe (Te–W–S from the bottom) on one layer, parallel, on a common lattice", "what_changes": "the lower layer", "about": "These values are gathered from the members' own records, and the series may have further members that aren't given here. A pair of members is compared in the methods that have both. The methods disagree on it if two put it in opposite orders, each by more than any stated margin, and it's otherwise too close to tell if one is within that margin. Signs are counted likewise. A percentage is null where the mean size is within the margin. Agreement between methods doesn't show that they're right.", "quantities": [{"quantity": "the size of the change in the potential's step between the two hollow stackings, in mV", "methods_and_checks": ["Plane-wave PAW DFT in VASP, for free-standing layers with static nuclei, each in its method's own structure. Any values in HSE06 or the RPA are instead single points on the r²SCAN+rVV10 structures. Each layer's type of structure is assumed, and it may never have been made in that form. r²SCAN+rVV10's steps are 10% off measured ones in bilayers and 20% in thicker stacks, for BN and dichalcogenides. It puts MoS₂'s above those of WS₂, MoSe₂ and WSe₂, where the one study of all four puts it lowest. Barriers, binding energies and gaps weren't checked against measurements, and the one wall's width that was is 51% too large. "], "members": [{"member": "H-WSTe (S–W–Te from the bottom)", "r²SCAN+rVV10": 34.4, "LDA": 42.1, "HSE06-D3(BJ)": 33.7}, {"member": "MoSe₂", "r²SCAN+rVV10": 70.4, "LDA": 98.7, "HSE06-D3(BJ)": 68.3}, {"member": "WSe₂", "r²SCAN+rVV10": 66.7, "LDA": 91.9, "HSE06-D3(BJ)": 63.5}], "agreement": {"margin": 1.0, "all methods": {"on_each_member's_sign": {"agree": 3, "disagree": 0}, "on_each_pair's_order": {"agree": 3, "disagree": 0}}, "LDA against r²SCAN+rVV10": {"on_each_member's_sign": {"agree": 3, "disagree": 0}, "on_each_pair's_order": {"agree": 3, "disagree": 0}, "mean_difference": 20.4, "mean_absolute_difference_as_percent_of_the_mean_size": 35.7, "mean_absolute_difference_in_changes_between_members_as_percent_of_their_mean_size": 57.2}, "HSE06-D3(BJ) against r²SCAN+rVV10": {"on_each_member's_sign": {"agree": 3, "disagree": 0}, "on_each_pair's_order": {"agree": 3, "disagree": 0}, "mean_difference": -2.0, "mean_absolute_difference_as_percent_of_the_mean_size": 3.5, "mean_absolute_difference_in_changes_between_members_as_percent_of_their_mean_size": 6.9}}}, {"quantity": "the barrier to sliding out of the lower hollow, in meV per cell"}, {"quantity": "the binding energy, in meV/Å²"}, {"quantity": "the spacing in the lower hollow, in Å", "methods_and_checks": ["Plane-wave PAW DFT in VASP, for free-standing layers with static nuclei, each in its method's own structure. Any values in HSE06 or the RPA are instead single points on the r²SCAN+rVV10 structures. Each layer's type of structure is assumed, and it may never have been made in that form. r²SCAN+rVV10's steps are 10% off measured ones in bilayers and 20% in thicker stacks, for BN and dichalcogenides. It puts MoS₂'s above those of WS₂, MoSe₂ and WSe₂, where the one study of all four puts it lowest. Barriers, binding energies and gaps weren't checked against measurements, and the one wall's width that was is 51% too large. "], "members": [{"member": "H-WSTe (S–W–Te from the bottom)", "r²SCAN+rVV10": 3.731, "LDA": 3.528}, {"member": "MoSe₂", "r²SCAN+rVV10": 3.448, "LDA": 3.217}, {"member": "WSe₂", "r²SCAN+rVV10": 3.474, "LDA": 3.252}], "agreement": {"margin": 0.005, "all methods": {"on_each_member's_sign": {"agree": 3, "disagree": 0}, "on_each_pair's_order": {"agree": 3, "disagree": 0}}, "LDA against r²SCAN+rVV10": {"on_each_member's_sign": {"agree": 3, "disagree": 0}, "on_each_pair's_order": {"agree": 3, "disagree": 0}, "mean_difference": -0.219, "mean_absolute_difference_as_percent_of_the_mean_size": 6.2, "mean_absolute_difference_in_changes_between_members_as_percent_of_their_mean_size": 9.9}}}, {"quantity": "the gap in the hollow that is lower in r²SCAN+rVV10, in eV", "methods_and_checks": ["Plane-wave PAW DFT in VASP, for free-standing layers with static nuclei, each in its method's own structure. Any values in HSE06 or the RPA are instead single points on the r²SCAN+rVV10 structures. Each layer's type of structure is assumed, and it may never have been made in that form. r²SCAN+rVV10's steps are 10% off measured ones in bilayers and 20% in thicker stacks, for BN and dichalcogenides. It puts MoS₂'s above those of WS₂, MoSe₂ and WSe₂, where the one study of all four puts it lowest. Barriers, binding energies and gaps weren't checked against measurements, and the one wall's width that was is 51% too large. "], "members": [{"member": "H-WSTe (S–W–Te from the bottom)", "r²SCAN+rVV10": 1.201, "LDA": 1.103, "HSE06": 1.55}, {"member": "MoSe₂", "r²SCAN+rVV10": 0.542, "LDA": 0.828, "HSE06": 0.862}, {"member": "WSe₂", "r²SCAN+rVV10": 0.822, "LDA": 1.053, "HSE06": 1.158}], "agreement": {"margin": 0.02, "all methods": {"on_each_member's_sign": {"agree": 3, "disagree": 0}, "on_each_pair's_order": {"agree": 3, "disagree": 0}}, "LDA against r²SCAN+rVV10": {"on_each_member's_sign": {"agree": 3, "disagree": 0}, "on_each_pair's_order": {"agree": 3, "disagree": 0}, "mean_difference": 0.14, "mean_absolute_difference_as_percent_of_the_mean_size": 24.0, "mean_absolute_difference_in_changes_between_members_as_percent_of_their_mean_size": 58.3}, "HSE06 against r²SCAN+rVV10": {"on_each_member's_sign": {"agree": 3, "disagree": 0}, "on_each_pair's_order": {"agree": 3, "disagree": 0}, "mean_difference": 0.335, "mean_absolute_difference_as_percent_of_the_mean_size": 39.2, "mean_absolute_difference_in_changes_between_members_as_percent_of_their_mean_size": 4.4}}}]}